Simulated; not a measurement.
{"formula": "C3H6BiN9O", "space_group": "P2_1/c", "property": "one free layer's structure and bands, and the energy to peel it off the crystal", "method": {"name": "r²SCAN+rVV10, with HSE06 for the gap that is marked so", "program": "dft", "known_error": "In our tests its exfoliation energies lay within the wide scatter of measurements for three crystals and 35% under the one measurement for a fourth, the gaps of 11 monolayers were on average a fifth narrower than tunnelling spectra give on a substrate (which itself narrows them), and the ionisation energies of three dichalcogenides were within 0.15 eV of the usual values on a substrate, so that with the narrow gaps their affinities came out 0.4 to 0.6 eV too large, while wide-gap BN's ionisation energy was 1.5 eV too small. Those tests were all without HSE06."}, "notes": ["Here k is in the reciprocal vectors of the layer's cell.", "The layer's other figures leave out spin–orbit coupling.", "The shortest contact between the crystal's layers is N–H.", "The layer was relaxed with about 14 Å of vacuum between its images, keeping its symmetry, and wasn't tested for distortions or unstable vibrations. Its cell is converged to about 0.3% by its stress, with any steps made between relaxations in fixed cells.", "The space group and the ground state are the bulk crystal's, as are the sizes of the errors in the later notes, though their warnings about the method hold for the layer too.", "The remaining notes are on the crystal's structure and ground state.", "r²SCAN makes azides too stable beside N₂. So an azide can seem stable though the real one would release energy by giving off N₂.", "The gap in r²SCAN+rVV10 is typically 20 to 30% too narrow, by our tests.", "With spin–orbit coupling a gap in r²SCAN+rVV10 is usually too narrow, so it needn't be nearer the real one than the gap without."], "caution": "Some of these results are doubtful; see the notes after them.", "values": {"exfoliation_energy_meV_per_Å2": 13.8, "exfoliation_energy_meV_per_atom": 12, "layer_band_gap_eV": 3.04, "layer_gap_is_direct": false, "layer_least_direct_gap_eV": 3.15, "layer_valence_top_at": "Γ", "layer_conduction_bottom_at": "a point near k = (0.37, 0.06)", "layer_band_gap_hse06_eV": 3.66, "layer_band_gap_with_spin_orbit_eV": 2.49, "layer_ionisation_energy_eV": 5.4, "layer_electron_affinity_eV": 2.36, "layer_magnetic_order": "none", "layer_thickness_between_outermost_nuclei_Å": 11.86, "layer_strain_when_freed_percent": {"least": 0.0, "greatest": 0.6}, "layer_spacing_in_the_crystal_Å": 12.71, "shortest_contact_between_layers_Å": 2.44}, "structure": {"free_layer": {"layer_group_in_its_standard_setting": "p2_1/b11", "cell": {"a": 6.216, "b": 11.375, "gamma": 90.0}, "columns": ["element", "x", "y", "height_Å"], "atoms": [["Bi", 0.1353, 0.1317, -1.328], ["Bi", 0.6353, 0.3683, -1.328], ["Bi", 0.3647, 0.6317, 1.328], ["Bi", 0.8647, 0.8683, 1.328], ["C", 0.4537, 0.6243, -5.011], ["C", 0.9537, 0.8757, -5.011], ["C", 0.3401, 0.9544, -4.878], ["C", 0.8401, 0.5456, -4.878], ["C", 0.1143, 0.9567, -4.382], ["C", 0.6143, 0.5433, -4.382], ["C", 0.3857, 0.4567, 4.382], ["C", 0.8857, 0.0433, 4.382], ["C", 0.1599, 0.4544, 4.878], ["C", 0.6599, 0.0456, 4.878], ["C", 0.0463, 0.1243, 5.011], ["C", 0.5463, 0.3757, 5.011], ["O", 0.0561, 0.0225, -3.484], ["O", 0.5561, 0.4775, -3.484], ["O", 0.4439, 0.5225, 3.484], ["O", 0.9439, 0.9775, 3.484], ["N", 0.222, 0.319, -4.781], ["N", 0.722, 0.181, -4.781], ["N", 0.2795, 0.2964, -3.729], ["N", 0.7795, 0.2036, -3.729], ["N", 0.3402, 0.272, -2.612], ["N", 0.8402, 0.2281, -2.612], ["N", 0.1542, 0.7758, -2.249], ["N", 0.6542, 0.7242, -2.249], ["N", 0.4926, 0.0096, -1.943], ["N", 0.9926, 0.4904, -1.943], ["N", 0.1531, 0.4975, -1.366], ["N", 0.6531, 0.0025, -1.366], ["N", 0.1097, 0.7558, -1.165], ["N", 0.6097, 0.7442, -1.165], ["N", 0.3201, 0.5065, -0.792], ["N", 0.8202, 0.9935, -0.792], ["N", 0.0655, 0.7312, -0.018], ["N", 0.5655, 0.7688, -0.018], ["N", 0.4345, 0.2312, 0.018], ["N", 0.9345, 0.2688, 0.018], ["N", 0.1799, 0.0065, 0.792], ["N", 0.6798, 0.4935, 0.792], ["N", 0.3903, 0.2558, 1.165], ["N", 0.8903, 0.2442, 1.165], ["N", 0.3469, 0.9975, 1.366], ["N", 0.8469, 0.5025, 1.366], ["N", 0.0074, 0.5096, 1.943], ["N", 0.5074, 0.9904, 1.943], ["N", 0.3458, 0.2758, 2.249], ["N", 0.8458, 0.2242, 2.249], ["N", 0.1598, 0.772, 2.612], ["N", 0.6598, 0.728, 2.612], ["N", 0.2205, 0.7964, 3.729], ["N", 0.7205, 0.7036, 3.729], ["N", 0.278, 0.819, 4.781], ["N", 0.778, 0.681, 4.781], ["H", 0.3477, 0.9291, -5.929], ["H", 0.8477, 0.5709, -5.929], ["H", 0.379, 0.5766, -5.841], ["H", 0.879, 0.9234, -5.841], ["H", 0.0306, 0.7972, -5.415], ["H", 0.5306, 0.7028, -5.415], ["H", 0.4217, 0.0375, -4.703], ["H", 0.9217, 0.4625, -4.703], ["H", 0.4227, 0.8868, -4.288], ["H", 0.9227, 0.6132, -4.288], ["H", 0.3298, 0.6474, -4.287], ["H", 0.8298, 0.8526, -4.287], ["H", 0.1702, 0.1474, 4.287], ["H", 0.6702, 0.3526, 4.287], ["H", 0.0773, 0.3868, 4.288], ["H", 0.5773, 0.1132, 4.288], ["H", 0.0783, 0.5375, 4.703], ["H", 0.5783, 0.9625, 4.703], ["H", 0.4694, 0.2972, 5.415], ["H", 0.9694, 0.2028, 5.415], ["H", 0.121, 0.0766, 5.841], ["H", 0.621, 0.4234, 5.841], ["H", 0.1523, 0.4291, 5.929], ["H", 0.6523, 0.0709, 5.929]], "relaxed_in": "r²SCAN+rVV10"}, "bulk_crystal": {"cell": {"a": 12.708, "b": 11.31, "c": 6.216, "beta": 90.63}, "sites": [["Bi", "4e", 0.1068, 0.1299, 0.3677], ["C", "4e", 0.3448, 0.5466, 0.8868], ["C", "4e", 0.3808, 0.5428, 0.66], ["C", "4e", 0.3943, 0.6349, 0.0354], ["O", "4e", 0.2768, 0.0204, 0.4548], ["N", "4e", 0.0019, 0.2319, 0.068], ["N", "4e", 0.0615, 0.5068, 0.181], ["N", "4e", 0.088, 0.7425, 0.8874], ["N", "4e", 0.1065, 0.4982, 0.3493], ["N", "4e", 0.1516, 0.0083, 0.0111], ["N", "4e", 0.1728, 0.7217, 0.8422], ["N", "4e", 0.209, 0.2295, 0.6627], ["N", "4e", 0.2981, 0.2098, 0.7219], ["N", "4e", 0.3824, 0.1922, 0.779], ["H", "4e", 0.3319, 0.6069, 0.572], ["H", "4e", 0.3394, 0.6588, 0.1615], ["H", "4e", 0.3673, 0.0436, 0.0875], ["H", "4e", 0.4224, 0.7123, 0.9489], ["H", "4e", 0.4624, 0.5713, 0.6469], ["H", "4e", 0.464, 0.5941, 0.1096]], "relaxed_in": "r²SCAN+rVV10", "starting_structure": "a measured one from the Crystallography Open Database"}}, "ground_state": {"method": "r²SCAN+rVV10", "program": "dft", "energy_above_hull_meV_per_atom": 388, "magnetic_order": "none"}, "notes_on_the_results": {"notes": ["Where the edges lie is less sure than the gap, since other valleys may come close.", "In HSE06, by the DFT code, at the same positions and without spin–orbit coupling, the layer's gap is 3.66 eV, indirect by 0.13 eV. The crystal's gap in HSE06 is 3.63 eV.", "In the DFT code's r²SCAN+rVV10, the layer's gap is 2.49 eV with spin–orbit coupling and 3.04 eV without. The edges weren't searched for, so the gap with it may be narrower.", "The remaining notes are on the crystal's structure and ground state.", "The ground state's band edges weren't searched for again with spin–orbit coupling, so its gap with that may be too wide."]}, "run_times": {"this_property": ["r²SCAN+rVV10 single point, 9 runs (80 atoms): from 15 s to 27 s (both of those: 24 k-points) on 16 vCPUs, summing to 2.7 min.", "r²SCAN+rVV10 relaxation in a fixed cell, 5 runs (80 atoms): from 54 s (8 k-points, cell with vacuum, 13 steps) to 3.4 min (24 k-points, 14 steps) on 16 vCPUs, summing to 9.2 min.", "r²SCAN+rVV10 single point with band energies, 5 runs (80 atoms, 8 k-points, cell with vacuum): from 29 s (bands at 10 k-points) to 76 s (bands at 39 k-points) on 16 vCPUs, summing to 4.3 min.", "HSE06 single point with band energies, 2 runs (80 atoms): 33 s (6 k-points, bands at 2 k-points) and 73 s (4 k-points, bands at 3 k-points, cell with vacuum) on 32 vCPUs (AMD EPYC).", "r²SCAN+rVV10+SOC single point with band energies (80 atoms, 6 k-points, bands at 16 k-points, cell with vacuum): 90 s on 16 vCPUs (AMD EPYC).", "Together these used 5.7 vCPU-hours."]}}